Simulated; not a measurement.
{"material": "amorphous SiO₂/largely crystalline HfO₂ with an oxide layer of 50% Ba and 50% In, at 3.6×10¹⁴ cations/cm²", "family": "thinner and thicker dipole layers between amorphous silica and largely crystalline hafnia", "design": {"dopant": "Ba", "codopant": "In", "share": 50, "cations": 4}, "added_cations_1e14_per_cm2": {"Ba": 1.81, "In": 1.81}, "method": "Learned potentials made this structure. NEP89 quenched the two films, and PET-MAD relaxed them, and then, with every mass set to 25 u, melted the middle of the stack at 5000 K, held it at 3200 K for 4.5 ps, cooled it to 1400 K in 9 ps and then to 100 K, and relaxed it. r²SCAN in our DFT code at 500 eV (PAW, Γ point, dipole correction) then relaxed it for up to 12 steps, towards 0.12 eV/Å. Atoms tagged 0 stayed where the potentials put them, and those tagged 2 moved as one body. The undoped stacks' and crystalline oxides' values were calculated beforehand in our DFT code, with the same PAW files. A threshold shift is the vacuum step of a blank, which is the same stack with a layer of HfO₂, less this stack's. The blank's layer has as many cations as this one. What HSE06 adds to the blank is taken from a blank with eight. No cell was tested for whether bonds still join the silica to the hafnia.", "check_against_measurements": {"summary": "At these doses this method failed its check, on La, Al and Y. With 4 cations their shifts from the blank were 0.165 V off (root mean square), where predicting no shift gives 0.166, and with 12 they were 0.37 V off, against 0.29. From the stack with no layer, which wasn't the check's zero, they were 0.05 and 0.20 V off. At both doses the three came out in the measured order, and differences between them were 0.04 and 0.31 V off, against 0.26 and 0.47 for predicting none. The measured values were interpolated or scaled from other doses. The other elements, and the gap, thickness and energy, are unchecked.", "properties": {}}, "limits": "There is no silicon channel, gate metal or fixed charge, and the layer was put at the interface by hand. The potentials have no explicit long-range electrostatics. PET-MAD's energies favour large dipoles more than r²SCAN's do, so it probably exaggerates differences between layers. The slab's free faces can set its gap. The melt's height is fixed by an assumed volume for each oxide, which the added thickness mostly repeats.", "zero_of_the_shifts": "The blank only adds HfO₂ to HfO₂, which should shift nothing, yet its vacuum step lies 0.21 ± 0.05 V from that of the stack with no layer, for an unknown cause. So the zero of these shifts is unsure by about that much, and those from the blank were mostly more negative than the measured ones.", "cells": 128, "threshold_shift_V": {"mean": -0.468, "standard_error": 0.082}, "added_thickness_angstrom": {"mean": 1.38, "standard_error": 0.023}, "slab_gap_r2SCAN_plus_HSE06_opening_eV": {"mean": 4.484, "standard_error": 0.056}, "energy_per_cation_from_crystalline_oxide_eV": {"mean": -0.755, "standard_error": 0.067}, "single_cells_shifts_V": [-1.65, -0.59, 0.04, -0.58, 0.21, -0.13, -0.43, 1.24, -0.69, -0.91, 0.69, -0.49, -1.96, -0.82, -0.68, -1.14, 1.03, -0.1, 0.15, -0.92, 0.49, -0.97, -1.35, 0.61, -0.31, 0.02, -0.78, -1.93, -2.14, -0.87, -1.51, -0.24, -0.91, -0.33, -1.03, 0.32, -1.49, -1.38, 0.3, -1.54, 0.98, 0.51, -0.37, -0.83, -0.18, -0.31, -2.35, 1.37, -0.18, -0.74, -1.6, -3.13, 2.32, -0.46, -0.03, -2.71, -1.44, -1.02, -0.88, 0.31, 1.97, 0.14, -0.33, 0.01, 0.25, -1.03, -0.82, 0.27, 1.04, -0.84, -0.96, -1.61, 1.0, -1.23, -0.12, 0.06, 0.07, -0.6, 0.35, -1.71, 1.29, 0.55, 0.28, 0.75, -0.44, 0.42, -1.38, 0.28, -0.03, -0.14, -1.56, -0.9, -0.68, 0.77, -0.1, -1.7, -0.13, -0.89, -0.07, -1.55, -0.1, -1.66, 0.77, -1.0, -0.94, -1.64, -2.51, -1.59, -0.48, -1.12, -0.87, -1.52, 0.45, -0.7, -0.19, 0.39, -0.29, -0.32, -0.15, -0.88, -0.42, -0.38, -0.46, -0.0, -0.55, -1.04, -0.12, 0.15], "report": "Means over 128 cells, each ± its standard error. Learned potentials melted, quenched and relaxed them, and r²SCAN relaxed their middles further.\nThreshold shift from the blank: −0.47 ± 0.08 V. Single cells scatter by 0.92 V, with quartiles of −1.01, −0.44 and +0.09 V.\nThat is a dipole of −0.34 ± 0.06 D for each added cation, counted positive where the hafnia's side is positive.\nFrom the stack with no layer, the shift would be −0.26 ± 0.08 V. At this dose that zero came nearer the measurements, on the three elements that were compared.\nFormal ionic charges on the same atoms, with no electronic screening, would give −0.53 ± 0.32 V from the blank.\nIn 4 of the cells, HSE06 at fixed atoms moves the shift by −0.03 ± 0.01 V. That isn't included.\nNo measured shift was compared for Ba.\nNo measured shift was compared for In.\nBa: effective coordination number 5.6, with Ba–O bonds of 2.73 Å. Of its oxygens, 57% also bind Si and 58% Hf. Its depths have a standard deviation of 1.6 Å.\nIn: effective coordination number 4.5, with In–O bonds of 2.11 Å. Of its oxygens, 48% also bind Si and 63% Hf. Its depths have a standard deviation of 1.8 Å.\nAgainst the stack with no layer, Si–O–Si bridges change by −1.0 ± 0.2 a cell, and oxygens on just one Si by +2.1 ± 0.3. Against the blank, whose HfO₂ itself opens about two bridges, they change by +0.5 ± 0.2 and −1.0 ± 0.4.\nThickness added to the stack with no layer: +1.38 ± 0.02 Å. The melt was held 1.41 Å taller, by an assumed 38.9 Å³ for each added cation with its oxygen, so this thickness mostly repeats an input.\nGap of the whole slab: 4.48 ± 0.06 eV, against 5.13 in the blank. It is r²SCAN's mean of 3.42 eV, plus the 1.06 eV that HSE06 adds in 4 of the cells.\nIn r²SCAN the highest filled state lies 95% on O, with 30% in the two unmelted outer layers. In r²SCAN the lowest empty state lies 52% on O, 23% on In, 19% on Hf, with 23% in the two unmelted outer layers. A state's shares are as our DFT code divides it among the atoms, and another division would give other shares.\nEnergy to take in a cation from BaO (space group 225, relaxed in r²SCAN in VASP) and In₂O₃ (space group 206, relaxed in r²SCAN in VASP): −0.76 ± 0.07 eV. It includes what the fast quench leaves in the glass.\nThe blank's layer has as many cations as this one. What HSE06 adds to the blank is taken from a blank with eight. No cell was tested for whether bonds still join the silica to the hafnia.\nr²SCAN's root mean square force on the melted atoms was 0.20 eV/Å before it relaxed them. The largest force left in a cell has a median of 0.11 eV/Å, and is at most 1.97.", "run_times": ["melt and quench of 2 cells with the learned potential PET-MAD, 64 runs (153 atoms): 2,117 to 4,718 s each on 4 vCPUs (AMD EPYC, Intel Xeon).", "r²SCAN relaxation in our DFT code, 128 runs (153 atoms): 93 to 873 s each on 16 vCPUs (AMD EPYC, Intel Xeon).", "HSE06 single point in our DFT code, 4 runs (153 atoms): 339 to 853 s each on 16 vCPUs (AMD EPYC, Intel Xeon)."]}